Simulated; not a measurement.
{"formula": "BaPd5Bi2", "space_group": "Immm", "property": "plasma frequency and Fermi velocity", "method": {"name": "r²SCAN", "program": "The DFT code and BoltzTraP2 26.3.1", "known_error": "In our tests on 28 metals, its plasma frequencies missed the measured ones by 13% in the median and were mostly too high, most of all in the magnets Fe and FeSn, at 1.7 and 2.6 times the measured."}, "notes": ["BoltzTraP2 interpolated the bands from 1408 irreducible k-points. The sums over the Fermi surface are at 300 K, without spin–orbit coupling. The plasma frequency is Drude's, unscreened. All electrons are taken to have one mean free path λ, which isn't calculated. Correlations that make electrons heavier are left out."], "values": {"plasma_frequency_eV": 3.48, "rms_fermi_velocity_1e5_m_per_s": 4.52, "resistivity_times_mean_free_path_1e-16_ohm_m2": 19.6, "lowest_plasma_frequency_eV": 2.88, "highest_plasma_frequency_eV": 4.07, "resistivity_times_mean_free_path_along_best_axis_1e-16_ohm_m2": 13.5, "resistivity_times_mean_free_path_along_worst_axis_1e-16_ohm_m2": 30.9}, "structure": {"cell": {"a": 4.312, "b": 7.216, "c": 11.316}, "sites": [["Ba", "2a", 0, 0, 0], ["Pd", "2d", 0.5, 0, 0.5], ["Pd", "8l", 0, 0.1882, 0.3752], ["Bi", "4j", 0.5, 0, 0.2615]], "relaxed_in": "r²SCAN", "starting_structure": "a calculated one from the Alexandria database"}, "ground_state": {"method": "r²SCAN", "program": "dft", "energy_above_hull_meV_per_atom": 66, "magnetic_order": "none"}, "notes_on_the_results": {"notes": ["The plasma frequency is 4.07 eV along a, 3.37 along b and 2.88 along c, with a root mean square of 3.48. On their own k-mesh, these sums have 0.50 states per eV and atom at the Fermi level.", "The resistivity times λ is 13.5 × 10⁻¹⁶ Ω m² along a, 21.1 along b and 30.9 along c, with a harmonic mean of 19.6."]}, "run_times": {"this_property": ["r²SCAN single point with band energies (8 atoms, 288 k-points, bands at 98 k-points): 25 s on 4 vCPUs (AMD EPYC).", "r²SCAN single point with band energies, 7 runs (8 atoms, 288 k-points): from 16 s (bands at 320 k-points) to 28 s (bands at 537 k-points) on 16 vCPUs (AMD EPYC), summing to 2.4 min.", "BoltzTraP2, band interpolation and Boltzmann transport, 4 runs (8 atoms, 6 bands): from 4 s (98 irreducible k-points) to 15 s (1,408 irreducible k-points) on 4 vCPUs (AMD EPYC), summing to 31 s.", "Together these used 43 vCPU-minutes."]}}